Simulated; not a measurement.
{"formula": "Ni13Au3", "space_group": "Amm2", "property": "relaxed structure and formation energy", "method": {"name": "r²SCAN", "program": "our DFT code", "known_error": "On magnetic metals in our tests, it missed measured formation enthalpies by 0.08 eV per atom and volumes by 2% on average. Its competing phases and elements may have used any of our builds. Put on one zero, their energies agreed within 0.13 meV per atom in nine of ten, but about one magnetic run in fifty ended in another state."}, "notes": ["A learned potential took the relaxation's first steps, and DFT finished it. No distortion of lower symmetry was looked for, except any that an order of spins or orbitals brings, so the crystal may be unstable against one.", "The values with spin–orbit coupling rest on a further run, with no atom moved and the spins started along c. All the others leave it out. In our tests on six compounds, our DFT code and VASP differed by 0.01 eV per atom on average in the coupling's effect on the formation energy.", "The hull is built from a list of measured and predicted phases of these elements, in the same method. Most of those were relaxed by a learned potential and then loosely by DFT, which in a few left the potential's cell as it was.", "In our tests the cohesive energies of 22 transition metals missed by 0.4 eV per atom on average, and a compound carries its elements' errors in proportion.", "The states at the Fermi level are averaged over about 0.1 eV.", "A label such as Ni1 counts that element's sites, in the structure's order.", "The formation energy is relative to ferromagnetic fcc Ni and fcc Au.", "Our list of phases has no other structure of this formula, so none was compared.", "r²SCAN can give a metal moments that are too large, or that the real one lacks, and can choose the wrong order."], "structure": {"cell": {"a": 7.141, "b": 7.278, "c": 7.365}, "sites": [["Ni", "2a", 0, 0, -0.0314], ["Ni", "2a", 0, 0, 0.5001], ["Ni", "2b", 0.5, 0, -0.0219], ["Ni", "4c", 0.2447, 0, 0.7456], ["Ni", "4d", 0, 0.2653, 0.2358], ["Ni", "4e", 0.5, 0.2561, 0.2452], ["Ni", "8f", 0.2399, 0.2532, 0.4849], ["Au", "2b", 0.5, 0, 0.5028], ["Au", "4c", 0.2404, 0, 0.2307]], "relaxed_in": "r²SCAN", "before_relaxation": {"source": "a guess, made by putting other elements into a known structure and scaling its cell", "space_group": "Amm2", "cell": {"a": 7.204, "b": 7.247, "c": 7.26}, "sites": [["Ni", "2a", 0, 0, 0.0001], ["Ni", "2a", 0, 0, 0.4927], ["Ni", "2b", 0.5, 0, 0], ["Ni", "4c", 0.255, 0, 0.7442], ["Ni", "4d", 0, 0.2473, 0.2461], ["Ni", "4e", 0.5, 0.242, 0.2487], ["Ni", "8f", 0.2533, 0.2476, 0.4963], ["Au", "2b", 0.5, 0, 0.4958], ["Au", "4c", 0.2507, 0, 0.2478]]}}, "values": {"formation_energy_eV_per_atom": 0.103, "energy_above_hull_meV_per_atom": 103, "cohesive_energy_eV_per_atom": 4.32, "band_gap_eV": 0.0, "states_at_fermi_level_per_eV_per_atom": 1.15, "unenhanced_sommerfeld_coefficient_mJ_per_K2_per_mol_of_atoms": 2.71, "density_g_per_cm3": 11.75, "volume_Å3_per_atom": 11.96, "magnetic_order": "ferromagnetic", "kind_of_order_is_decided_in_this_method": true, "net_moment_μB_per_formula_unit": 9.73, "formation_energy_with_spin_orbit_eV_per_atom": 0.088, "band_gap_with_spin_orbit_eV": 0.0, "states_at_fermi_level_with_spin_orbit_per_eV_per_atom": 1.16, "dimensions_of_bonding": 3, "is_polar": true, "nearest_neighbours_Å": {"Ni–Ni": 2.4, "Ni–Au": 2.52}, "neighbours": {"Ni1 and Ni5": "10 Ni at 2.40 to 2.76 Å and 2 Au at 2.58 Å [cuboctahedron]", "Ni2 and Ni3": "10 Ni at 2.44 to 2.74 Å and 2 Au at 2.62 to 2.63 Å [cuboctahedron]", "Ni4": "11 Ni at 2.40 to 2.66 Å and 1 Au at 2.55 Å [cuboctahedron]", "Ni6": "8 Ni at 2.47 to 2.71 Å and 4 Au (1 at 2.52, 2 at 2.63 and 1 at 2.66 Å) [cuboctahedron]", "Ni7": "9 Ni at 2.49 to 2.67 Å and 3 Au (1 at 2.55, 1 at 2.62 and 1 at 2.63 Å) [cuboctahedron]", "Au1": "10 Ni at 2.52 to 2.66 Å and 2 Au at 2.73 Å [cuboctahedron]", "Au2": "11 Ni at 2.55 to 2.63 Å and 1 Au at 2.73 Å [cuboctahedron]"}, "lowest_mixture_of_other_formulas": [{"formula": "Ni", "share_of_atoms": 0.812}, {"formula": "Au", "share_of_atoms": 0.188}], "energy_above_that_mixture_meV_per_atom": 103}, "run_times": {"relaxation_and_ground_state": ["The learned potential PET-OMat, first guess at the structure, which DFT may not use (16 atoms): 10 s on 4 vCPUs (Intel Xeon).", "Our DFT code, r²SCAN single point, 2 runs (16 atoms): 35 s (256 k-points, light settings) and 65 s (60 k-points, spin-polarised) on 4 vCPUs (Intel Xeon).", "Our DFT code, r²SCAN single point, 14 runs (16 atoms): from 40 s to 1.9 min (both of those: 256 k-points, spin-polarised, light settings) on 16 vCPUs (Intel Xeon), summing to 15 min.", "Our DFT code, r²SCAN relaxation, 4 runs (16 atoms): from 34 s (192 k-points, 5 steps) to 99 s (500 k-points, spin-polarised, 4 steps) on 16 vCPUs (Intel Xeon), summing to 4.7 min.", "Our DFT code, r²SCAN single point with band energies (16 atoms, 500 k-points, bands at 222 k-points, spin-polarised): 3.2 min on 16 vCPUs (Intel Xeon).", "Our DFT code, r²SCAN single point with density of states (16 atoms, 108 k-points, 864-point k-mesh for the density of states, spin-polarised): 78 s on 16 vCPUs (Intel Xeon).", "Our DFT code, r²SCAN+SOC single point with density of states (16 atoms, 108 k-points, 864-point k-mesh for the density of states): 3.7 min on 16 vCPUs (Intel Xeon).", "Together these used 7.6 vCPU-hours."]}}